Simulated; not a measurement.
{"formula": "NbSeI3", "space_group": "C2/c", "property": "band gap", "method": {"name": "HSE06, without phonons or spin–orbit coupling, but for the values that name the coupling", "program": "dft", "known_error": "We have no test on such crystals, and in our tests on other compounds of early transition metals HSE06 was usually wider than the measured gap, mostly an edge of absorption, by 0.4 to 1.0 eV."}, "notes": ["HSE06's band edges were sought on its k-mesh, at points where the ground state's bands lie at or near their edges, and where its own levels pointed to a narrower gap. So a place that symmetry doesn't fix is usually taken from those bands, and is only rough.", "The change that spin–orbit coupling makes to the gap is from HSE06 made self-consistent with it.", "Coordinates of k are in the reciprocal axes of the conventional cell."], "values": {"band_gap_eV": 1.5, "gap_type": "indirect, but nearly direct", "valence_top_at": "zone-boundary point k = (0, 1, 0)", "conduction_bottom_at": "near k = (0.61, 0, −0.02)", "least_direct_gap_eV": 1.52, "least_direct_gap_at": "zone-boundary point k = (0, 1, 0)", "band_gap_with_spin_orbit_eV": 1.48, "least_direct_gap_with_spin_orbit_eV": 1.5}, "structure": {"cell": {"a": 7.122, "b": 14.005, "c": 13.749, "beta": 99.65}, "sites": [["Nb", "8f", 0.0678, 0.0611, 0.1568], ["Se", "8f", 0.1541, 0.1919, 0.2952], ["I", "8f", 0.1263, 0.3525, 0.9088], ["I", "8f", 0.1564, 0.1015, 0.5338], ["I", "8f", 0.2551, 0.0555, 0.8085]], "relaxed_in": "r²SCAN+rVV10", "starting_structure": "a calculated one from the Materials Project"}, "ground_state": {"method": "r²SCAN+rVV10", "program": "dft", "energy_above_hull_meV_per_atom": 2, "band_gap_eV": 0.88, "band_gap_with_spin_orbit_eV": 0.87, "magnetic_order": "none"}, "run_times": {"this_property": ["HSE06 single point with band energies (20 atoms, 12 k-points, bands at 7 k-points): 43 s on 32 vCPUs (AMD EPYC).", "HSE06 single point with band energies (20 atoms, 9 k-points, bands at 2 k-points): 32 s on 16 vCPUs (AMD EPYC).", "HSE06+SOC single point with band energies (20 atoms, 9 k-points, bands at 2 k-points): 2.8 min on 32 vCPUs (AMD EPYC).", "Together these used 2.0 vCPU-hours."]}}